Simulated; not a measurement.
{"formula": "C14H19BO4", "space_group": "P2_1", "property": "refractive index and optical absorption", "method": {"name": "r²SCAN+rVV10 by independent particles, moved to HSE06's gap, without excitons, local fields, phonons or spin–orbit coupling", "program": "dft", "known_error": "In our tests on three crystals of molecules or rare-gas atoms the refractive index was 6 to 9% too high, partly because their relaxed cells are denser than the measured ones."}, "notes": ["Local fields, which are strong in a molecule or a molecular ion, would lower the index most along its bonds, and can halve the birefringence, though they hardly changed a carbonate's.", "The onsets rest on HSE06's gap, which is too narrow in such crystals, and leave out excitons, which lower a real edge and so take back much of that error, or reverse it. In our two tests, that gap lay 0.3 and 0.4 eV above the measured edge of absorption.", "Coordinates of k are in the reciprocal axes of the conventional cell.", "The remaining notes are on the crystal's structure and ground state.", "In a crystal of molecules, the gap in r²SCAN+rVV10 was typically 35 to 45% narrower than by G₀W₀ in our tests."], "structure": {"cell": {"a": 10.224, "b": 6.11, "c": 11.585, "beta": 113}, "sites": [["C", "2a", 0.0164, 0, 0.1835], ["C", "2a", 0.0173, 0.7111, 0.6346], ["C", "2a", 0.0234, 0.2604, 0.823], ["C", "2a", 0.0841, 0.0974, 0.3187], ["C", "2a", 0.108, 0.6349, 0.9033], ["C", "2a", 0.1749, 0.9312, 0.4141], ["C", "2a", 0.3434, 0.2874, 0.1843], ["C", "2a", 0.3964, 0.546, 0.5661], ["C", "2a", 0.3948, 0.2565, 0.6984], ["C", "2a", 0.4035, 0.176, 0.1115], ["C", "2a", 0.4078, 0.4804, 0.244], ["C", "2a", 0.4079, 0.9405, 0.8356], ["C", "2a", 0.4686, 0.0577, 0.7656], ["C", "2a", 0.4729, 0.7515, 0.8983], ["H", "2a", 0.0424, 0.2718, 0.4603], ["H", "2a", 0.0685, 0.6574, 0.227], ["H", "2a", 0.0694, 0.2081, 0.9208], ["H", "2a", 0.0696, 0.8498, 0.6938], ["H", "2a", 0.0815, 0.8085, 0.8997], ["H", "2a", 0.1023, 0.2374, 0.7821], ["H", "2a", 0.0986, 0.5971, 0.6322], ["H", "2a", 0.1098, 0.8021, 0.4294], ["H", "2a", 0.1377, 0.579, 0.9997], ["H", "2a", 0.199, 0.6136, 0.8774], ["H", "2a", 0.2317, 0.0137, 0.5033], ["H", "2a", 0.2524, 0.8567, 0.3826], ["H", "2a", 0.3017, 0.4941, 0.4867], ["H", "2a", 0.3103, 1.0007, 0.8402], ["H", "2a", 0.3543, 0.0255, 0.0647], ["H", "2a", 0.3624, 0.5696, 0.3002], ["H", "2a", 0.3679, 0.6595, 0.6249], ["H", "2a", 0.427, 0.6613, 0.9537], ["H", "2a", 0.4734, 0.6196, 0.5343], ["B", "2a", 0.2161, 0.1907, 0.2082], ["O", "2a", 0.132, 0.0251, 0.1394], ["O", "2a", 0.1827, 0.2601, 0.3058], ["O", "2a", 0.2814, 0.3209, 0.6961], ["O", "2a", 0.466, 0.3567, 0.6378]], "relaxed_in": "r²SCAN+rVV10", "starting_structure": "a measured one from the Crystallography Open Database"}, "values": {"refractive_index_at_long_wavelengths": 1.65, "electronic_permittivity": 2.73, "refractive_index_at_589_nm": 1.68, "refractive_index_at_589_nm_by_polarisation": {"at 37° from c": 1.6, "along b": 1.69, "at 14° from a": 1.75}, "birefringence_at_long_wavelengths": 0.142, "birefringence_at_589_nm": 0.157, "abbe_number": 31, "onset_of_direct_absorption_at_1_per_μm_eV": 4.96, "onset_above_band_gap_eV": 0.0, "onset_of_direct_absorption_at_10_per_μm_eV": 5.07, "direct_absorption_at_589_nm_per_μm": 0, "efficiency_of_an_ideal_solar_cell_0.5_μm_thick_by_direct_absorption_percent": 0.0}, "ground_state": {"method": "r²SCAN+rVV10", "program": "dft", "energy_above_hull_meV_per_atom": 155, "magnetic_order": "none"}, "notes_on_the_results": {"notes": ["Every transition is moved up by 0.88 eV, which makes the least direct gap 4.96 eV, as in HSE06. That is also its band gap.", "The transition across r²SCAN+rVV10's least direct gap, at a point near k = (0, 0.41, 0.49), is weak: its Kane energy 2|p|²/m is 0.12 eV, as a mean over polarisations. That is summed over the 2 transitions within about 0.03 eV of the lowest. The first transition at that point whose mean Kane energy is 1 eV or more lies 0.14 eV higher.", "The polarisations' onsets lie close together: their spread, from where one reaches 1 per μm to where all do, is 0.02 eV.", "Up to 12 eV, the mean ε₂, smoothed by 0.1 eV, has peaks of 3.8 at 5.4 eV, 2.7 at 5.9 eV and 1.1 at 7.6 eV."]}, "run_times": {"this_property": ["HSE06 single point with band energies (76 atoms, 9 k-points, bands at 10 k-points): 47 s on 16 vCPUs (AMD EPYC).", "r²SCAN+rVV10 single point with independent-particle optics (76 atoms, 32 k-points, 16-point k-mesh for the optics, 273 bands, k·p interpolation between the k-points): 96 s on 16 vCPUs (Intel Xeon).", "r²SCAN+rVV10 single point with independent-particle optics (76 atoms, 32 k-points, 1 k-point for the optics, 110 empty bands): 55 s on 16 vCPUs (Intel Xeon).", "Together these used 53 vCPU-minutes."]}}